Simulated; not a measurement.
{"formula": "YMnO3", "space_group": "P6_3cm", "property": "relaxed structure and ground state", "method": {"name": "BLYP", "program": "dft", "in_general": "The crystal is relaxed with density functional theory in a plane-wave PAW code, using BLYP, a GGA functional, with spin. DFT starts from a learned potential's guess (PET-MAD or PET-OMat) where that lies near the starting structure, and from the starting structure too where the guess goes far. A few collinear magnetic orders are tried wherever a moment survives, and the relaxation keeps the starting symmetry unless such an order lowers it. All this is at 0 K, for perfectly ordered crystals, without zero-point energy, spin–orbit coupling, a Hubbard U or long-range dispersion forces."}, "structure": {"cell": {"a": 6.217, "c": 11.594}, "sites": [["Y", "2a", 0, 0, 0], ["Y", "4b", "1/3", "2/3", 0.0444], ["Mn", "6c", 0.3341, 0, 0.2756], ["O", "2a", 0, 0, 0.2985], ["O", "4b", "1/3", "2/3", 0.2566], ["O", "6c", 0.3076, 0, 0.1125], ["O", "6c", 0.3588, 0, 0.4381]], "relaxed_in": "BLYP", "starting_structure": "a measured one from the Crystallography Open Database", "before_relaxation": {"space_group": "P6_3cm", "cell": {"a": 6.139, "c": 11.407}, "sites": [["Y", "2a", 0, 0, 0], ["Y", "4b", "1/3", "2/3", 0.0408], ["Mn", "6c", 0.3352, 0, 0.2743], ["O", "2a", 0, 0, 0.2961], ["O", "4b", "1/3", "2/3", 0.2557], ["O", "6c", 0.3083, 0, 0.1116], ["O", "6c", 0.3587, 0, 0.4371]]}}, "values": {"volume_Å3_per_atom": 12.93, "density_g_per_cm3": 4.93, "formation_energy_eV_per_atom": -2.835, "band_gap_eV": 0.55, "least_direct_gap_eV": 0.81, "magnetic_order": "antiferromagnetic", "net_spin_moment_μB_per_formula_unit": 0.0, "largest_atomic_spin_moment_μB": 3.03}, "measured": ["Measured at 293 K: a = 6.139 Å and c = 11.407 Å (Acta Crystallographica C, 2001; COD 2011820). The relaxed volume is 4.2% larger. In the measured cell, the relaxed fractional coordinates put every atom within 0.03 Å of its measured place."], "notes_on_the_results": {"notes": ["Relaxed YMnO₃: space group P6_3cm, 30 atoms in the primitive cell, 12.93 Å³ per atom, 4.93 g/cm³", "Neighbours: Y1 and Y2 have 7 O at 2.30 to 2.46 Å. Mn has 5 O at 1.89 to 2.09 Å [MnO₅ trigonal bipyramid]. O1 and O2 have 3 Mn at 2.08 to 2.09 Å and 1 Y at 2.34 to 2.46 Å. O3 and O4 have 1 Mn at 1.89 to 1.90 Å and 3 Y at 2.30 to 2.35 Å. The shortest Y–Mn distance is 3.33 Å, Mn–Mn 3.59 Å and Y–Y 3.59 Å.", "Formation energy: −2.835 eV per atom, from hcp Y (space group P6_3/mmc), α-Mn (space group I-43m, taken as ferrimagnetic, unlike the real metal) and O₂ molecules.", "Magnetism: antiferromagnetic, with no net moment. Spins are opposed in 2/3 of the Mn–Mn pairs at 3.59 Å. The spins form alternating (102) layers, 1.3 Å apart. The moments within atomic spheres, whose radii are about 0.4 of each atom's shortest bond and so grow with it, are Mn ±3.03, O3 ±0.03, O4 ±0.04 μB.", "This is the lowest state found from 14 collinear starts. On the structure relaxed from parallel spins, rougher runs with fewer k-points give the states these energies in meV per Mn, by the share of Mn–Mn pairs that are opposed: 2/3 at 3.61 Å and 5/9 at 6.14 Å, −61; 2/3 at 3.61 Å and 4/9 at 6.14 Å, −61; this order (2/3 at 3.61 Å and 1/3 at 6.14 Å), −58; 2/3 at 3.61 Å and 2/3 at 6.14 Å, −58; parallel, 0. With each relaxed and with the full k-points, this state lies 66 meV per Mn below parallel spins. The order that is lowest in the list ends 1.2 meV per Mn above this one. The list leaves out further states, from −38 up. In the list, the state at 0 is a metal.", "This order strains the crystal by up to 0.5% and shifts atoms by up to 0.03 Å, which is averaged out in the structure above. Before that averaging, Mn has 5 O at 1.89 to 2.11 Å.", "Band gap (BLYP): 0.55 eV, indirect. The least direct gap is 0.81 eV. That is in the zone of the magnetic cell, which is twice as large as the crystal's primitive cell and folds its bands."]}, "run_times": {"this_calculation": ["BLYP single point, 5 runs (30 atoms, spin-polarised): from 30 s (32 k-points) to 77 s (100 k-points, light settings) on 4 vCPUs, summing to 5.1 min.", "BLYP single point, 20 runs (spin-polarised): from 12 s (30 atoms, 75 k-points, light settings) to 2.5 min (30 atoms, 144 k-points) on 16 vCPUs, summing to 17 min.", "BLYP relaxation, 4 runs (spin-polarised): from 36 s (30 atoms, 75 k-points, 5 steps) to 72 s (60 atoms, 24 k-points, 6 steps) on 16 vCPUs, summing to 4.0 min.", "BLYP single point with band energies, 3 runs (60 atoms, 72 k-points, spin-polarised): from 1.8 min (bands at 6 k-points) to 3.2 min (bands at 53 k-points) on 16 vCPUs, summing to 7.4 min.", "Together these used 7.9 vCPU-hours."]}}